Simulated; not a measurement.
{"formula": "CaZn3O4", "space_group": "Amm2", "property": "infrared spectrum", "method": {"name": "r²SCAN, from the harmonic vibrations at Γ and the Born charges", "program": "dft", "known_error": "In our tests of r²SCAN on 200 measured infrared and Raman lines of 41 crystals, half of the frequencies were within 1.6% and nine in ten within 7%, soft ones worst, but no intensity was compared with a measurement."}, "notes": ["By symmetry, the optical modes are 2A2, seen in Raman spectra alone; and 7A1 + 5B1 + 7B2, seen in both Raman and infrared spectra.", "Only a few kinds of bond are examined in naming a mode's motion, so it may also stretch others.", "The lines are at their harmonic, transverse frequencies, and a negative one is imaginary. Stability away from Γ wasn't calculated. Intensities are areas, averaged over directions and for a mole of the formula as it's written. A relative one has the largest as 100, and is null where symmetry forbids the line. Brackets give the direction of the field that is absorbed. Only the main shares of the kinetic energy are given.", "The remaining notes are on the crystal's structure and ground state.", "The gap of an oxide of Zn, Cd, In or tetravalent Sn in r²SCAN is often half the real one."], "caution": "Some of these results are doubtful; see the notes after them.", "structure": {"cell": {"a": 3.318, "b": 7.494, "c": 8.043}, "sites": [["Ca", "2a", 0, 0, 0], ["Zn", "2a", 0, 0, 0.3939], ["Zn", "4e", 0.5, 0.202, 0.6757], ["O", "2b", 0.5, 0, 0.2429], ["O", "2b", 0.5, 0, 0.8198], ["O", "4d", 0, 0.2042, 0.5461]], "relaxed_in": "r²SCAN", "starting_structure": "a calculated one from the Alexandria database"}, "values": {"infrared_active_lines": 19, "strongest_line_cm-1": null, "as_calculated_for_the_unstable_structure": {"strongest_line_cm-1": 333, "its_intensity_km_per_mol": 838, "total_intensity_km_per_mol": 4446, "highest_polar_longitudinal_frequency_cm-1": 623, "lines": [{"frequency_cm-1": -49, "symmetry": "B2 (∥ b)", "relative_intensity": 38, "raman_active": true, "kinetic_energy": "O 51%, Zn 47%"}, {"frequency_cm-1": 59, "symmetry": "B2 (∥ b)", "relative_intensity": 6, "raman_active": true, "kinetic_energy": "Zn 75%, O 18%"}, {"frequency_cm-1": 90, "symmetry": "A2", "relative_intensity": null, "raman_active": true, "kinetic_energy": "Zn 84%, O 16%"}, {"frequency_cm-1": 106, "symmetry": "A1 (∥ c)", "relative_intensity": 0, "raman_active": true, "kinetic_energy": "Zn 71%, Ca 21%"}, {"frequency_cm-1": 109, "symmetry": "B1 (∥ a)", "relative_intensity": 0, "raman_active": true, "kinetic_energy": "Zn 70%, Ca 20%"}, {"frequency_cm-1": 146, "symmetry": "B1 (∥ a)", "relative_intensity": 0, "raman_active": true, "kinetic_energy": "Ca 42%, Zn 42%, O 16%"}, {"frequency_cm-1": 210, "symmetry": "A1 (∥ c)", "relative_intensity": 0, "raman_active": true, "kinetic_energy": "Zn 92%"}, {"frequency_cm-1": 219, "symmetry": "B2 (∥ b)", "relative_intensity": 24, "raman_active": true, "kinetic_energy": "Zn 51%, O 48%"}, {"frequency_cm-1": 294, "symmetry": "A1 (∥ c)", "relative_intensity": 50, "raman_active": true, "kinetic_energy": "Ca 57%, Zn 23%, O 21%"}, {"frequency_cm-1": 304, "symmetry": "B2 (∥ b)", "relative_intensity": 0, "raman_active": true, "kinetic_energy": "Ca 46%, Zn 40%"}, {"frequency_cm-1": 333, "symmetry": "B1 (∥ a)", "relative_intensity": 100, "raman_active": true, "kinetic_energy": "O 89%", "motion": "stretches Zn–O"}, {"frequency_cm-1": 340, "symmetry": "A1 (∥ c)", "relative_intensity": 68, "raman_active": true, "kinetic_energy": "O 62%, Zn 34%", "motion": "stretches Zn–O"}, {"frequency_cm-1": 379, "symmetry": "B2 (∥ b)", "relative_intensity": 57, "raman_active": true, "kinetic_energy": "O 70%, Ca 20%"}, {"frequency_cm-1": 395, "symmetry": "A1 (∥ c)", "relative_intensity": 15, "raman_active": true, "kinetic_energy": "O 90%"}, {"frequency_cm-1": 401, "symmetry": "B1 (∥ a)", "relative_intensity": 56, "raman_active": true, "kinetic_energy": "O 77%, Ca 21%"}, {"frequency_cm-1": 453, "symmetry": "A2", "relative_intensity": null, "raman_active": true, "kinetic_energy": "O 84%, Zn 16%", "motion": "stretches Zn–O"}, {"frequency_cm-1": 469, "symmetry": "B1 (∥ a)", "relative_intensity": 27, "raman_active": true, "kinetic_energy": "O 87%", "motion": "stretches Zn–O"}, {"frequency_cm-1": 495, "symmetry": "B2 (∥ b)", "relative_intensity": 29, "raman_active": true, "kinetic_energy": "O 86%", "motion": "stretches Zn–O"}, {"frequency_cm-1": 539, "symmetry": "A1 (∥ c)", "relative_intensity": 0, "raman_active": true, "kinetic_energy": "O 94%", "motion": "stretches Zn–O"}, {"frequency_cm-1": 540, "symmetry": "B2 (∥ b)", "relative_intensity": 31, "raman_active": true, "kinetic_energy": "O 93%", "motion": "stretches Zn–O"}, {"frequency_cm-1": 577, "symmetry": "A1 (∥ c)", "relative_intensity": 25, "raman_active": true, "kinetic_energy": "O 96%", "motion": "stretches Zn–O"}]}}, "ground_state": {"method": "r²SCAN", "program": "dft", "energy_above_hull_meV_per_atom": 97, "magnetic_order": "none"}, "notes_on_the_results": {"notes": ["No line or strength counts as a value, since the structure is unstable.", "The Born charges, as means over directions and each element's atoms, are 2.35 for Ca, 2.09 for Zn and −2.16 for O.", "An imaginary frequency means that in r²SCAN the crystal would distort along that vibration. Moving the atoms along the vibration at 49i cm⁻¹ would lower the space group to Pm."]}, "run_times": {"this_property": ["r²SCAN DFPT Γ-point phonons, permittivity and Born charges with their ground state (8 atoms, 144 k-points, further k-points of its own for the field's response): 53 s on 16 vCPUs (Intel Xeon)."]}}